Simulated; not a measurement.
{"formula": "NiCuGa", "space_group": "Cm", "property": "Bader charges", "method": {"name": "r²SCAN, with Bader's analysis of the density", "program": "our DFT code", "known_error": "In our tests on over 100 crystals, our DFT code's and VASP's mean charges of an element differed by 0.01 e in the median, and by about 0.3 e at most, in perchlorates, where our DFT code's match a calculation with all the electrons."}, "notes": ["Sites are numbered by element in the order of the structure's list, and are given only where an element's atoms differ by 0.05 e or more.", "A Bader charge is not an oxidation state: in a salt it's usually smaller, and in an alloy it also counts how the atoms share the space.", "Our own script averages the atoms' charges, and gives any maximum of the density on a bond between two like atoms of a non-metal or metalloid to those atoms.", "Electrons between the atoms, as in an electride, count as an atom's unless the density has a maximum there."], "values": {"mean_charges_e": {"Ni": -0.25, "Cu": -0.06, "Ga": 0.31}, "charges_of_unlike_sites_e": {"Cu1": 0.0, "Cu2": -0.11}, "mean_basin_volumes_Å3": {"Ni": 12.0, "Cu": 11.5, "Ga": 12.1}}, "structure": {"cell": {"a": 7.306, "b": 3.886, "c": 5.031, "beta": 96.17}, "sites": [["Ni", "2a", 0, 0, 0], ["Ni", "2a", 0.3229, 0, 0.6906], ["Cu", "2a", 0.3306, 0, 0.1888], ["Cu", "2a", 0.6592, 0, 0.3628], ["Ga", "2a", 0.6664, 0, 0.8739], ["Ga", "2a", 0.9891, 0, 0.5028]], "relaxed_in": "r²SCAN", "starting_structure": "a calculated one from the Alexandria database"}, "ground_state": {"method": "r²SCAN", "program": "our DFT code", "energy_above_hull_meV_per_atom": 43, "magnetic_order": "none"}, "run_times": {"this_property": ["Our DFT code, r²SCAN single point with Bader charges (6 atoms, 1,352 k-points): 82 s on 4 vCPUs (AMD EPYC)."]}}